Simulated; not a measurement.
{"formula": "BeSiAsP", "space_group": "I2_12_12_1", "property": "band gap", "method": {"name": "HSE06, without phonons or spin–orbit coupling, but for the values that name the coupling", "program": "dft", "known_error": "In our tests on 150 semiconductors to which it gave 1 to 4 eV, HSE06 missed the measured gap by 0.3 eV on average, and was up to about 1 eV too narrow in ionic ones."}, "notes": ["In our tests on 16 gaps under 4 eV, HSE06 with the coupling was 0.2 eV narrower than measured on average, and it can be 1 eV narrower in an ionic crystal.", "Coordinates of k are in the reciprocal axes of the conventional cell."], "structure": {"cell": {"a": 5.221, "b": 5.233, "c": 10.415}, "sites": [["Be", "4c", 0, 0.25, 0.119], ["Si", "4c", 0, 0.25, 0.6213], ["As", "4a", 0.7692, 0, 0.25], ["P", "4b", 0.25, 0.0107, 0]], "relaxed_in": "r²SCAN", "starting_structure": "a calculated one from the Open Quantum Materials Database"}, "values": {"band_gap_eV": 1.52, "gap_type": "indirect", "valence_top_at": "Γ", "conduction_bottom_at": "zone-boundary point k = (0, 0, 1)", "least_direct_gap_eV": 1.72, "least_direct_gap_at": "Γ", "band_gap_with_spin_orbit_eV": 1.46}, "ground_state": {"method": "r²SCAN", "program": "dft", "energy_above_hull_meV_per_atom": 8, "band_gap_eV": 1.16, "magnetic_order": "none"}, "notes_on_the_results": {"notes": ["The gap with spin–orbit coupling is HSE06's, less the 0.06 eV that the coupling takes from the gap in r²SCAN on this structure."]}, "run_times": {"this_property": ["HSE06 single point with band energies, 2 runs (8 atoms, 5×5×5 k-mesh): 40 s (bands at 1 k-point) and 64 s (bands at 2 k-points) on 16 vCPUs (AMD EPYC).", "r²SCAN+SOC single point with band energies (8 atoms, 72 k-points, with a search for the band edges over many further k-points): 28 s on 16 vCPUs (AMD EPYC).", "Together these used 35 vCPU-minutes.", "Of these, the runs added for a study of the band edges with spin–orbit coupling (methods run: r²SCAN+SOC) used 7.5 vCPU-minutes.", "A calculation may also rest on runs that weren't added for it."]}}